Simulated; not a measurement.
{"series": "The intrinsic stacking fault on (1 1 1) in fcc Al(1−x)Si(x)", "what_changes": "the composition", "about": "These values are gathered from the members' own records, and the series may have further members that aren't given here. A pair of members is compared in the methods that have both. The methods disagree on it if two put it in opposite orders, each by more than any stated margin, and it's otherwise too close to tell if one is within that margin. Signs are counted likewise. A percentage is null where the mean size is within the margin. Agreement between methods doesn't show that they're right.", "quantities": [{"quantity": "the fault's energy, in mJ/m²", "methods_and_checks": ["r²SCAN relaxed a member in the DFT code, with plane waves and PAW, and any other functional is a single point on that structure, scaled to its own volume but for HSE06 and TASK. The changes from the pure host missed their check against six measured alloys, of Cu, Ag, Ni and Ge. All fell, as measured, but five fell too far, and the median error was 91% (19 mJ/m²). In Cu that can take the energy below zero, where the measured ones stay positive. The one semiconductor was GeSi, whose measured change is within its own error. Real alloys needn't be random."], "members": [{"member": "x = 0", "r2SCAN": 160.0, "PBEsol": 127.0, "RPBE": 118.0}, {"member": "x = 0.083", "note": "Its 3 quasirandom cells span 4.6 mJ/m².", "r2SCAN": 128.0, "PBEsol": 101.0, "RPBE": 94.2}], "agreement": {"margin": 3.0, "all methods": {"on_each_member's_sign": {"agree": 2, "disagree": 0}, "on_each_pair's_order": {"agree": 1, "disagree": 0}}, "PBEsol against r2SCAN": {"on_each_member's_sign": {"agree": 2, "disagree": 0}, "on_each_pair's_order": {"agree": 1, "disagree": 0}, "mean_difference": -30.0, "mean_absolute_difference_as_percent_of_the_mean_size": 20.8, "mean_absolute_difference_in_changes_between_members_as_percent_of_their_mean_size": 18.8}, "RPBE against r2SCAN": {"on_each_member's_sign": {"agree": 2, "disagree": 0}, "on_each_pair's_order": {"agree": 1, "disagree": 0}, "mean_difference": -37.9, "mean_absolute_difference_as_percent_of_the_mean_size": 26.3, "mean_absolute_difference_in_changes_between_members_as_percent_of_their_mean_size": 25.6}}}]}